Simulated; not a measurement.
{"formula": "Mg2MnSc2S6", "space_group": "C2/m", "property": "lattice thermal conductivity", "of": {"temperature_K": 600}, "method": {"name": "the phonons' Boltzmann equation with three-phonon, four-phonon and isotope scattering but none by spins, and wave-like tunnelling between branches, on forces from r²SCAN", "program": "The DFT code, phono3py 4.13 and FourPhonon 1.3, with our own scripts for the force constants", "known_error": "In our test of r²SCAN near 300 K on 7 crystals with such strongly damped phonons, it was typically a factor of 1.4 from the measured value, and mostly too low. None of those was a metal or a magnet, or held hydrogen."}, "notes": ["The crystal is taken as perfectly ordered, and any mixing of its elements on one kind of site, as in a solid solution, would usually lower the conductivity, and greatly if their masses differ widely.", "The conductivity is a mean over directions, for the perfect lattice as it is at 0 K, whether or not that survives to this temperature.", "The force constants were fitted to the forces in 64 randomly displaced supercells, with Born charges found by perturbation theory with PBEsol+U, on the crystal as relaxed in that, with a U of 3.9 eV on Mn.", "The strongest bonds set the cubic forces' share, which says little of a loosely held atom.", "The carriers' medians are weighted by the heat that each mode carries, and that of the free path needn't be the product of the other two. These medians follow whichever modes still carry the heat, so more scattering can raise them.", "Branches are counted from the lowest at each wavevector.", "The phonons' mesh has 810 wavevectors, and a listed mode's share of the heat is that of all its equivalent wavevectors together. The modes nearest Γ also stand for the longer waves that the mesh misses, so their shares, and those of the lowest frequencies, depend on the mesh. The four-phonon rates are sampled at random, so the lifetime and share of a mode that is scattered mostly that way can be far off.", "Tunnelling between branches is in the conductivity, and is left out of the shares of the heat and of the medians.", "An element's sites are numbered in the order in which the structure lists them.", "The heat capacity and the diffusivity too are the vibrations' alone.", "Wavevectors q are in the reciprocal axes of the conventional cell.", "The remaining notes are on the crystal's structure and ground state.", "r²SCAN can choose the wrong magnetic order, or give one to a crystal that really has none."], "caution": "Some of these results are doubtful; see the notes after them.", "structure": {"cell": {"a": 6.343, "b": 11.169, "c": 6.373, "beta": 108.97}, "sites": [["Mg", "4g", 0, 0.1665, 0], ["Mn", "2c", 0, 0, 0.5], ["Sc", "4h", 0, 0.3358, 0.5], ["S", "4i", 0.2423, 0, 0.2586], ["S", "8j", 0.2454, 0.1741, 0.7448]], "relaxed_in": "r²SCAN", "starting_structure": "a calculated one from the Alexandria database"}, "values": {"conductivity_W_per_m_K": 1.6, "conductivity_by_axis_W_per_m_K": {"a": 1.9, "b": 1.3, "c": 1.6}, "principal_conductivities_W_per_m_K": [1.3, 1.4, 1.9], "isotopically_pure_conductivity_W_per_m_K": 1.6, "conductivity_in_100_nm_grains_W_per_m_K": 1.3, "conductivity_by_axis_within_one_100_nm_grain_W_per_m_K": {"a": 1.6, "b": 1.2, "c": 1.3}, "frequency_below_which_heat_is_carried_in_100_nm_grains_cm-1": {"50%": 70, "90%": 292}, "percent_of_heat_by_the_lowest_three_branches_in_100_nm_grains": 61, "lattice_thermal_diffusivity_mm2_per_s": 0.75, "isochoric_heat_capacity_MJ_per_m3_K": 2.08, "heat_carriers": {"median_free_path_nm": 11, "median_speed_km_per_s": 3.4, "median_lifetime_ps": 2.9, "percent_of_heat_capacity_that_carries_half_the_heat": 0.52}, "frequency_below_which_heat_is_carried_cm-1": {"50%": 56, "90%": 268}, "percent_of_heat_by_frequency_cm-1": {"0 to 50": 42, "50 to 100": 27, "100 to 150": 9, "150 to 200": 6, "200 to 250": 5, "250 to 300": 5, "300 to 350": 6, "over 350": 1}, "percent_of_heat_by_branch": {"1": 25, "2": 24, "3": 20, "4": 1, "5": 2, "6": 2, "7 to 33": 27}, "modes_that_carry_the_most_heat": [{"branch": 2, "at": "q = (1/9, 0, −1/9)", "equivalent_wavevectors": 2, "frequency_cm-1": 27, "speed_km_per_s": 3.7, "lifetime_ps": 49, "percent_of_heat": 5.4}, {"branch": 3, "at": "q = (1/9, 0, 0)", "equivalent_wavevectors": 2, "frequency_cm-1": 41, "speed_km_per_s": 6.5, "lifetime_ps": 14, "percent_of_heat": 4.8}, {"branch": 1, "at": "q = (1/9, 0, −1/9)", "equivalent_wavevectors": 2, "frequency_cm-1": 26, "speed_km_per_s": 3.5, "lifetime_ps": 41, "percent_of_heat": 4.2}, {"branch": 3, "at": "q = (0, 0, 1/9)", "equivalent_wavevectors": 2, "frequency_cm-1": 40, "speed_km_per_s": 6.3, "lifetime_ps": 13, "percent_of_heat": 4.0}, {"branch": 3, "at": "q = (0, 1/5, 0)", "equivalent_wavevectors": 2, "frequency_cm-1": 37, "speed_km_per_s": 6.1, "lifetime_ps": 6.6, "percent_of_heat": 2.0}, {"branch": 2, "at": "q = (1/9, 0, 1/9)", "equivalent_wavevectors": 2, "frequency_cm-1": 38, "speed_km_per_s": 3.7, "lifetime_ps": 23, "percent_of_heat": 1.9}, {"branch": 1, "at": "q = (0, 1/5, 1/9)", "equivalent_wavevectors": 4, "frequency_cm-1": 32, "speed_km_per_s": 3.6, "lifetime_ps": 10, "percent_of_heat": 1.9}, {"branch": 3, "at": "q = (1/9, 1/5, −1/9)", "equivalent_wavevectors": 4, "frequency_cm-1": 59, "speed_km_per_s": 6.1, "lifetime_ps": 3.1, "percent_of_heat": 1.5}], "heat_capacity_weighted_anharmonic_linewidth_percent_of_frequency": 7.6, "cubic_forces_at_classical_thermal_displacements_percent_of_harmonic": 27, "four_phonon_percent_of_heat_carrying_phonons_scattering": 19, "tunnelling_percent_of_conductivity": 31}, "ground_state": {"method": "r²SCAN", "program": "dft", "energy_above_hull_meV_per_atom": 30, "magnetic_order": "antiferromagnetic"}, "notes_on_the_results": {"notes": ["The direction of the lowest principal value lies along b.", "The forces are those of the antiferromagnetic state that was calculated, at 0 K. Its spins then have less symmetry than the crystal, so the fit averages the force constants over their domains, and misses the harmonic forces by 0.6%. Heat that the spins carry is left out, and so is their scattering of phonons. That scattering would lower the lattice's part, above all where the spins are disordered. In our test at 300 K, MnF₂, MnO and MnTe, and NiO and Fe₂O₃ with a U, came out at 0.7 to 1.4 times their measured conductivities, but Cr₂O₃ at 3.4 times.", "The conductivity would be 20% higher without four-phonon scattering, and unchanged in the relaxation-time approximation.", "Our own correction for the longest sound waves, which phono3py's mesh samples poorly, gives 11% of the conductivity.", "The grains' walls are taken to scatter every phonon. The conductivity in grains includes 0.48 W/(m K) of tunnelling, which was calculated again with the walls' scattering added to the modes' widths. The values by axis within one grain include tunnelling.", "Tunnelling isn't calculated again for the mean values without four-phonon scattering and with one isotope of each element, but is held at 0.48 W/(m K).", "By the fitted force constants, the lowest optical mode at Γ is 93 cm⁻¹, with 80% of its kinetic energy on Mn and 12% on Sc; and the lowest mode of the waves that double the cell, at q = (0, 0, 1/2), is 73 cm⁻¹, moving the atoms mostly along a, with 52% of its kinetic energy on Mn, 29% on S (18% on S2 and 11% on S1) and 19% on Sc. A mode can be low because its atoms are heavy, so these shares needn't show which atom is held most loosely.", "At 600 K its phonons are strongly damped. Heat then also shifts their frequencies, which is left out, and can change the value by a third or more.", "A separate calculation of its harmonic spectrum, by frozen waves, found no imaginary mode at its own wavevectors.", "The remaining notes are on the crystal's structure and ground state.", "Without a U, the gap in r²SCAN of a compound with moments on an open d shell can be several times too narrow."]}, "run_times": {"this_property": ["Drawing of randomly displaced supercells: 2 s on 4 vCPUs (AMD EPYC).", "r²SCAN single point, 68 runs (spin-polarised): from 18 s (66 atoms, 6 k-points) to 1.7 min (110 atoms, 12 k-points) on 16 vCPUs (AMD EPYC), summing to 47 min.", "PBEsol+U single point (22 atoms, 24 k-points, spin-polarised): 14 s on 4 vCPUs (AMD EPYC).", "PBEsol+U single point (22 atoms, 108 k-points, spin-polarised): 15 s on 16 vCPUs (AMD EPYC).", "PBEsol+U relaxation (22 atoms, 24 k-points, spin-polarised, 5 steps): 13 s on 16 vCPUs (AMD EPYC).", "PBEsol+U single point with band energies, 2 runs (22 atoms, 108 k-points, spin-polarised): 26 s (bands at 46 k-points) and 50 s (bands at 108 k-points) on 16 vCPUs (AMD EPYC).", "PBEsol+U DFPT permittivity and Born charges with their ground state (22 atoms, 50 k-points, further k-points of its own for the field's response, spin-polarised): 92 s on 16 vCPUs (AMD EPYC).", "phono3py and FourPhonon, phonon Boltzmann transport with three-phonon scattering and randomly sampled four-phonon processes, after a fit of force constants to given forces (11 atoms, 810 three-phonon q-points): 5.4 min on 16 vCPUs (AMD EPYC).", "Together these used 15 vCPU-hours."]}}